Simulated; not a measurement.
{"material": "R-3c AlF₃(10-14) on P4/mmm TiAl(101)", "what": "A dielectric film's permittivity, and the inverse capacitance of its ideal interface, calculated in r²SCAN+rVV10", "check_against_measurements": "The interface capacitance from this method failed its check against measurements, so it is only an ideal, abrupt interface's and shouldn't be taken for a real device's. On six measured capacitors it did worse than guessing, being about 60 m²/F too low for two of amorphous Al₂O₃, for which sapphire stood in, and from 7 too low to 9 too high for the others. The permittivities were far better than guessing, but also missed the bars that were set beforehand: the static one through a few crystals with soft modes, and the electronic one narrowly.", "cell": {"method": "Both lattices are from r²SCAN+rVV10 in VASP, and the electrode is strained to fit the film. This is the pair's smallest fit, whose faces needn't be those that would grow. The learned potential PET-MAD, with D3's dispersion, relaxed 32 placings and chose the endings and how the two lie. r²SCAN+rVV10 in our DFT code then relaxed the stack to 0.01 eV/Å, within any symmetry that it nearly had, and with the electrode's last 3 Å held where that potential left it. The DFT runs have no spin. It wasn't searched for unstable modes, and nothing tests whether the two would react.", "film": {"bulk_lattice_lengths_A": [4.795, 4.795, 12.48], "atoms": 144, "thickness_between_outer_atoms_A": 22.7, "plane_at_the_interface_before_relaxing": "4 F"}, "electrode": {"bulk_lattice_lengths_A": [2.806, 2.806, 4.061], "atoms": 50, "thickness_between_outer_atoms_A": 9.6, "plane_at_the_interface_before_relaxing": "5 Ti and 5 Al", "strain_in_the_plane": "−1.3% and −2.9%"}, "shortest_distance_across": "2.00 Å, from the electrode's Ti to the film's F"}, "definitions": "The permittivity is along the film's normal. For a film of thickness t, 1/C per area is t/(ε ε₀) plus this one interface's inverse capacitance, and a capacitor's other interface adds its own. t counts from where the film would begin if all its atoms had the density of its middle, and each Å by which that plane is moved into the film adds 11.29/ε m²/F. A negative value only means that the film acts thinner than t. The added oxide thickness is the same quantity in Å of SiO₂. The electrode's imperfect screening is included. A small part of that, the Fermi level's rise within its bands, was worked out from its levels outside the program. Here t counts from 1.56 Å above the electrode's highest atom. Our DFT code's own output counts t from the input's dielectric_boundary, midway between the two sides, and lacks that small part, so it prints another value.", "with_relaxed_ions": {"method": "r²SCAN+rVV10, on 6×2 k-points with 0.15 eV of Gaussian smearing. A charged sheet over the film draws in 3×10¹² electrons per cm², and the values come from a straight line through the potential's change in the film. The ions relax in its field, at 0 K, with the film free along its normal and in shear but clamped in its plane. Constant forces cancel those that the first relaxation left.", "program": "Our DFT code (PAW, 500 eV)", "known_error": "The permittivity was a median of 4% from measurements at room temperature, on 39 crystals, but four of the five measured above 30 came out 18 to 110% too high. The inverse capacitance failed its check, and in trials on about 40 stacks a thicker film, a tighter relaxation or an electrode's finer k-mesh moved it by up to 0.8 m²/F, but for one that then fell into another structure.", "warnings": ["Some of these results are doubtful; see the notes after them."], "errors_from_the_lines_bend_and_any_leak_alone": {"permittivity": 0.06, "inverse_capacitance_m2_per_F": 0.3}, "static_permittivity": 4.97, "inverse_interface_capacitance_m2_per_F": -4.1, "added_oxide_thickness_A": -1.4, "notes_on_the_results": {"warnings": ["The gate stack's results may be inaccurate because the permittivity varies by 1.3% near the middle of the film. Use a thicker film of one material."]}}, "with_frozen_ions": {"method": "r²SCAN+rVV10, on 6×2 k-points with 0.15 eV of Gaussian smearing. A charged sheet over the film draws in 3×10¹² electrons per cm², and the values come from a straight line through the potential's change in the film. The ions are frozen.", "program": "Our DFT code (PAW, 500 eV)", "known_error": "The permittivity was 5% too high on average, against 36 measured crystals. This inverse capacitance wasn't compared with measurements. A k-mesh twice as fine moved it by up to 0.3 m²/F on ten electrodes. VASP repeated it within 0.5 on five of the six stacks that had a value in both codes.", "errors_from_the_lines_bend_and_any_leak_alone": {"permittivity": 0.003, "inverse_capacitance_m2_per_F": 0.1}, "electronic_permittivity": 1.98, "inverse_interface_capacitance_m2_per_F": 0.0, "added_oxide_thickness_A": 0.0}, "bulk_crystal": {"method": "The dielectric response of the film's bulk crystal in r²SCAN+rVV10, along the film's normal, at 0 K and in a fixed cell", "program": "our DFT code", "known_error": "Against measurements, the electronic value was 5% too high on average (41 crystals). The static one was a median of 5% off (43), but up to 60% too high where a mode is soft, and over three times too high in rutile.", "pressure_at_this_lattice_GPa": 0.3, "static_permittivity": 4.94, "electronic_permittivity": 1.98}, "structure": {"about": "As relaxed above. The first 144 atoms are the film's.", "cell_in_the_plane_A": [[4.795, 0.0], [0.0, 13.851]], "symbols": "F F Al Al F F F F F F Al Al F F F F F F Al Al F F F F F F Al Al F F F F F F Al Al F F F F F F Al Al F F F F F F Al Al F F F F F F Al Al F F F F F F Al Al F F F F F F Al Al F F F F F F Al Al F F F F F F Al Al F F F F F F Al Al F F F F F F Al Al F F F F F F Al Al F F F F F F Al Al F F F F F F Al Al F F F F F F Al Al F F F F Ti Al Ti Al Ti Al Ti Al Ti Al Ti Al Ti Al Ti Al Ti Al Ti Al Ti Al Ti Al Ti Al Ti Al Ti Al Ti Al Ti Al Ti Al Ti Al Ti Al Ti Al Ti Al Ti Al Ti Al Ti Al", "positions_A": "3.67 4.53 39.71; 0.67 1.06 39.72; 4.50 4.27 38.32; -0.16 0.81 38.32; 0.27 5.99 38.25; 4.07 2.52 38.25; 3.10 0.39 37.48; 1.24 3.85 37.47; 3.58 4.56 36.84; 0.77 1.10 36.85; 2.21 0.63 35.91; 2.14 4.10 35.90; 2.67 2.38 35.89; 1.67 5.84 35.89; 0.68 3.68 34.95; 3.66 0.21 34.95; 1.26 0.89 34.39; 3.08 4.35 34.38; 4.55 3.94 33.42; 4.59 0.47 33.43; 0.26 5.66 33.42; 4.08 2.20 33.43; 3.14 0.06 32.44; 1.21 3.52 32.43; 3.61 4.20 31.91; 0.73 0.74 31.92; 2.18 0.32 30.94; 2.16 3.79 30.92; 2.66 2.06 30.93; 1.68 5.52 30.93; 0.73 3.38 29.91; 3.60 -0.09 29.91; 1.21 0.60 29.45; 3.12 4.05 29.41; 4.56 3.64 28.41; 4.58 0.18 28.43; 0.26 5.37 28.42; 4.07 1.91 28.42; 3.20 -0.23 27.35; 1.20 3.24 27.40; 3.60 3.92 26.91; 0.79 0.47 26.99; 2.16 0.05 25.91; 2.16 3.51 25.90; 2.67 1.78 25.89; 1.68 5.24 25.92; 0.72 3.11 24.89; 3.44 -0.35 24.71; 1.04 0.37 24.56; 3.12 3.79 24.39; 4.56 3.39 23.38; 4.59 -0.07 23.35; 0.26 5.12 23.41; 4.06 1.66 23.32; 3.12 6.45 22.49; 1.22 3.00 22.39; 3.60 3.68 21.87; 1.07 0.25 22.15; 2.15 -0.18 20.78; 2.14 3.29 20.88; 2.63 1.57 20.73; 1.67 5.04 20.94; 0.64 2.95 19.94; 3.59 6.35 19.97; 0.71 0.07 19.76; 3.03 3.61 19.33; 4.52 3.20 18.44; 4.58 -0.25 18.22; 0.06 4.98 18.44; 3.99 1.52 18.30; 1.14 3.00 17.45; 1.29 0.34 17.47; 3.68 11.45 39.72; 0.67 7.99 39.72; 4.50 11.20 38.32; -0.16 7.73 38.32; 0.27 12.91 38.25; 4.07 9.45 38.25; 3.10 7.31 37.48; 1.24 10.77 37.48; 3.58 11.49 36.85; 0.77 8.02 36.85; 2.21 7.56 35.91; 2.14 11.02 35.91; 2.67 9.30 35.89; 1.67 12.76 35.89; 0.68 10.60 34.96; 3.66 7.14 34.95; 1.26 7.81 34.38; 3.09 11.28 34.39; 4.55 10.86 33.43; 4.59 7.40 33.42; 0.26 12.59 33.43; 4.08 9.13 33.43; 3.13 6.99 32.44; 1.21 10.45 32.44; 3.62 11.12 31.91; 0.73 7.66 31.91; 2.18 7.25 30.93; 2.17 10.71 30.93; 2.66 8.98 30.94; 1.68 12.44 30.94; 0.73 10.30 29.94; 3.63 6.84 29.95; 1.23 7.52 29.42; 3.12 10.98 29.43; 4.57 10.57 28.43; 4.57 7.11 28.44; 0.27 12.30 28.44; 4.08 8.84 28.44; 3.12 6.70 27.45; 1.21 10.16 27.43; 3.61 10.84 26.93; 0.73 7.38 26.93; 2.18 6.98 25.95; 2.17 10.44 25.93; 2.66 8.71 25.94; 1.68 12.17 25.94; 0.74 10.04 24.92; 3.63 6.57 24.97; 1.23 7.25 24.44; 3.14 10.71 24.43; 4.58 10.32 23.41; 4.58 6.86 23.48; 0.26 12.05 23.43; 4.08 8.58 23.45; 3.45 13.40 22.01; 1.21 9.93 22.41; 3.61 10.59 21.92; 0.72 7.15 21.96; 2.18 6.76 21.02; 2.18 10.21 20.88; 2.68 8.48 20.97; 1.71 11.94 20.93; 0.71 9.83 19.93; 3.17 13.27 19.33; 1.26 7.07 19.51; 3.15 10.49 19.36; 4.59 10.07 18.33; -0.16 6.72 18.59; 0.32 11.83 18.33; 3.94 8.32 18.51; 1.28 9.39 17.61; 0.65 6.95 17.07; 4.48 6.03 6.13; 2.10 7.41 6.00; 1.27 6.03 8.43; 3.67 7.42 8.41; 2.85 6.03 10.71; 0.44 7.42 10.74; 4.38 6.03 13.03; 2.00 7.43 13.04; 1.20 6.03 15.28; 3.47 7.43 15.22; 4.48 8.80 6.13; 2.10 10.18 6.00; 1.27 8.80 8.43; 3.67 10.19 8.41; 2.85 8.81 10.76; 0.46 10.19 10.77; 4.44 8.82 13.08; 2.04 10.18 13.16; 1.17 8.83 15.60; 3.57 10.19 15.48; 4.48 11.57 6.13; 2.10 12.95 6.00; 1.27 11.57 8.43; 3.67 12.96 8.41; 2.85 11.57 10.77; 0.45 12.95 10.75; 4.43 11.58 13.11; 2.03 12.96 13.13; 1.13 11.58 15.40; 3.57 12.99 15.45; 4.48 0.49 6.13; 2.10 1.87 6.00; 1.27 0.49 8.43; 3.67 1.88 8.41; 2.84 0.48 10.75; 0.44 1.87 10.72; 4.43 0.49 13.03; 2.02 1.88 13.07; 1.14 0.49 15.49; 3.54 1.89 15.25; 4.48 3.26 6.13; 2.10 4.64 6.00; 1.27 3.26 8.43; 3.67 4.65 8.41; 2.83 3.26 10.73; 0.44 4.65 10.72; 4.42 3.26 12.99; 2.01 4.63 13.05; 1.15 3.25 15.43; 3.56 4.63 15.37"}, "run_times": ["structure search with the learned potential PET-MAD and D3 (194 atoms): 1,365 s on 16 vCPUs (AMD EPYC).", "r²SCAN+rVV10 relaxation of the stack in our DFT code (194 atoms): 671 s on 32 vCPUs (AMD EPYC).", "r²SCAN+rVV10 gating of the stack with frozen ions in our DFT code (194 atoms): 498 s on 32 vCPUs (AMD EPYC).", "r²SCAN+rVV10 gating of the stack with relaxed ions in our DFT code (194 atoms): 2,605 s on 60 vCPUs (Intel Xeon).", "r²SCAN+rVV10 dielectric response of the bulk crystal in our DFT code (8 atoms): 24 s on 16 vCPUs (AMD EPYC)."]}